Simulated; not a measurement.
{"formula": "C14H8AgN5", "space_group": "C2/c", "property": "refractive index and optical absorption", "method": {"name": "r²SCAN+rVV10 by independent particles, moved to HSE06's gap, without excitons, local fields, phonons or spin–orbit coupling", "program": "dft", "known_error": "In our tests on 54 crystals with direct gaps over 1.2 eV, it missed the refractive index measured below the gap by 3% on average, while Abbe numbers were about a quarter too high, and absorption near the edge was often only half the measured."}, "notes": ["Local fields would lower the index and the absorption most for light polarised perpendicular to its layers. In our tests on four layered semiconductors, that index less the one within the layers was 0.2 to 0.6 too high, so a large birefringence may be half the real one, and a small one many times too small or of the wrong sign.", "The onsets share the error of HSE06's gap. In our tests on 80 compounds of Cu or Ag, HSE06 missed the measured gap by 0.35 eV on average, and was usually too narrow.", "Coordinates of k are in the reciprocal axes of the conventional cell.", "The remaining notes are on the crystal's structure and ground state.", "The gap in r²SCAN+rVV10 is typically 20 to 30% too narrow, by our tests."], "values": {"refractive_index_at_long_wavelengths": 1.89, "electronic_permittivity": 3.56, "refractive_index_at_589_nm": 1.96, "refractive_index_at_589_nm_by_polarisation": {"at 41° from c": 1.67, "along b": 2.04, "at 48° from a": 2.14}, "birefringence_at_long_wavelengths": 0.425, "birefringence_at_589_nm": 0.473, "abbe_number": 12, "onset_of_direct_absorption_at_1_per_μm_eV": 2.81, "onset_above_band_gap_eV": 0.1, "onset_of_direct_absorption_at_10_per_μm_eV": 4.26, "direct_absorption_at_589_nm_per_μm": 0, "efficiency_of_an_ideal_solar_cell_0.5_μm_thick_by_direct_absorption_percent": 5.9}, "structure": {"cell": {"a": 7.148, "b": 16.856, "c": 9.928, "beta": 97.48}, "sites": [["Ag", "4e", 0, 0.0736, 0.25], ["C", "4e", 0, 0.7605, 0.25], ["C", "4e", 0, 0.8436, 0.25], ["C", "8f", 0.0608, 0.4285, 0.3156], ["C", "8f", 0.0978, 0.359, 0.3914], ["C", "8f", 0.145, 0.4982, 0.3695], ["C", "8f", 0.1601, 0.2802, 0.8101], ["C", "8f", 0.2185, 0.3621, 0.512], ["C", "8f", 0.2382, 0.0037, 0.5081], ["N", "4e", 0, 0.9126, 0.25], ["N", "8f", 0.1999, 0.0707, 0.4376], ["N", "8f", 0.2045, 0.1863, 0.1419], ["H", "8f", 0.0326, 0.303, 0.3588], ["H", "8f", 0.1239, 0.4457, 0.8171], ["H", "8f", 0.1715, 0.0499, 0.9648], ["H", "8f", 0.2523, 0.3091, 0.5718]], "relaxed_in": "r²SCAN+rVV10", "starting_structure": "a measured one from the Crystallography Open Database"}, "ground_state": {"method": "r²SCAN+rVV10", "program": "dft", "energy_above_hull_meV_per_atom": 308, "magnetic_order": "none"}, "notes_on_the_results": {"notes": ["Every transition is moved up by 1.00 eV, which makes the least direct gap 2.81 eV, as in HSE06. The band gap in HSE06 is 2.72 eV, and without phonons nothing is absorbed between the two.", "The transition across r²SCAN+rVV10's least direct gap, at a point near k = (0.28, 0, −0.36), is weak: its Kane energy 2|p|²/m is 0.09 eV, as a mean over polarisations. The first transition at that point whose mean Kane energy is 1 eV or more lies 1.48 eV higher.", "Some polarisation reaches 1 per μm at 2.81 eV, and each has done so by 3.68 eV. But they don't all reach it at once until 4.30 eV.", "Up to 10 eV, the mean ε₂, smoothed, has 5 peaks, of which the lowest in energy and the most prominent are 0.67 at 3.0 eV, 3.4 at 4.6 eV, 5.3 at 6.6 eV and 3.1 at 8.5 eV.", "Sunlight (AM1.5G) offers 3.8 mA/cm² above the band gap of 2.72 eV, of which a film 500 nm thick on a mirror, with no reflection at its front, absorbs 2.6 by direct transitions. With only the radiative loss of a perfect absorber with that gap, a film's efficiency would be 5.9%.", "The remaining notes are on the crystal's structure and ground state.", "Its volume ends 7% smaller than in the measured structure from which it began. The calculation leaves out thermal and zero-point expansion."]}, "run_times": {"this_property": ["HSE06 single point with band energies (56 atoms, 24 k-points, bands at 4 k-points): 49 s on 32 vCPUs (AMD EPYC).", "r²SCAN+rVV10 single point with independent-particle optics, 2 runs (56 atoms, 36 k-points): 51 s (1 k-point for the optics, 74 empty bands) and 7.3 min (140 empty bands) on 16 vCPUs (AMD EPYC).", "Together these used 2.6 vCPU-hours."]}}